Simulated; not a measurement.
{"formula": "AgCO2", "space_group": "P2_1/c", "property": "Seebeck coefficient against doping and temperature", "of": {"carriers": "electrons"}, "method": {"name": "Boltzmann equation at a constant relaxation time, on r²SCAN's bands with spin–orbit coupling", "program": "The DFT code and BoltzTraP2 26.3.1", "known_error": "In our only tests with gaps over 1 eV in r²SCAN, on three oxides and TiCoSb, whose gaps reach 2.2 eV, it fell short of all 14 measured coefficients, typically by a third. Our checks add no k-points between the lines that a note describes, so a value can occasionally be off by several times what they show, above all where many bands cross near an edge, as in a supercell."}, "notes": ["Each mass is that of one parabolic band with as many electrons and the same conductivity or Seebeck coefficient.", "The values without an axis are for grains of all orientations side by side. In so low a symmetry the axes are the conductivity's principal ones, which are found anew at each doping and temperature.", "While one sign of carrier conducts, the coefficient depends on how the relaxation time changes with energy, and not on its length. The second set of values has scattering in proportion to the density of states, which in doped crystals missed measurements by more, nearly always falling short, and sometimes had the wrong sign.", "Doping only moves the Fermi level in the static crystal's bands, which is crude at 10²¹ per cm³. Phonon drag and polarons are left out, and whether the crystal can be so doped or so heated isn't calculated.", "The remaining notes are on the crystal's structure and ground state.", "r²SCAN puts Cu's and Ag's filled d levels too high, so such a compound's gap is typically 0.8 to 1.5 eV too narrow, and can close."], "caution": "Some of these results are doubtful; see the notes after them.", "structure": {"cell": {"a": 3.348, "b": 6.308, "c": 9.456, "beta": 103.18}, "sites": [["Ag", "4e", 0.1341, 0.0047, 0.1529], ["C", "4e", 0.4024, 0.6114, 0.0027], ["O", "4e", 0.1561, 0.6724, 0.8891], ["O", "4e", 0.497, 0.2119, 0.3801]], "relaxed_in": "r²SCAN", "starting_structure": "a measured one from the Crystallography Open Database"}, "values": {"net_doping_per_cm3": [1e+18, 1e+19, 1e+20, 1e+21], "seebeck_coefficient_microvolt_per_K": {"300 K": [-720, -521, -325, -144], "600 K": [-810, -611, -413, -222], "900 K": [-856, -658, -460, -264]}, "seebeck_coefficient_with_scattering_by_density_of_states_microvolt_per_K": {"300 K": [-661, -463, -268, -102], "600 K": [-770, -572, -375, -191], "900 K": [-839, -641, -444, -254]}, "seebeck_coefficient_by_axis_microvolt_per_K": {"best conducting": {"300 K": [-715, -516, -320, -139], "600 K": [-812, -614, -416, -226], "900 K": [-860, -662, -464, -269]}, "second": {"300 K": [-729, -531, -336, -164], "600 K": [-823, -625, -427, -233], "900 K": [-864, -665, -467, -270]}, "third": {"300 K": [-719, -520, -323, -124], "600 K": [-776, -577, -379, -183], "900 K": [-823, -624, -426, -232]}}, "conductivity_over_relaxation_time_1e18_per_ohm_m_s": {"300 K": [0.0082, 0.081, 0.8, 6.6], "600 K": [0.0057, 0.057, 0.57, 5.3], "900 K": [0.0049, 0.049, 0.48, 4.7]}, "conductivity_over_relaxation_time_by_axis_1e18_per_ohm_m_s": {"best conducting": {"300 K": [0.012, 0.12, 1.2, 9.7], "600 K": [0.0086, 0.086, 0.85, 7.9], "900 K": [0.0074, 0.074, 0.74, 7.2]}, "second": {"300 K": [0.0071, 0.071, 0.7, 6.2], "600 K": [0.0056, 0.056, 0.56, 5.4], "900 K": [0.005, 0.05, 0.5, 4.9]}, "third": {"300 K": [0.0049, 0.049, 0.48, 3.8], "600 K": [0.0029, 0.029, 0.29, 2.5], "900 K": [0.0021, 0.021, 0.21, 1.9]}}, "fermi_level_above_the_conduction_band_bottom_eV": {"300 K": [-0.16, -0.1, -0.04, 0.04], "600 K": [-0.38, -0.26, -0.14, -0.01], "900 K": [-0.61, -0.43, -0.25, -0.06]}, "conductivity_mass_in_electron_masses": {"300 K": [3.5, 3.5, 3.5, 4.3], "600 K": [4.9, 4.9, 5.0, 5.4], "900 K": [5.8, 5.8, 5.8, 6.0]}, "seebeck_mass_in_electron_masses": {"300 K": [5.8, 5.8, 5.8, 5.7], "600 K": [5.8, 5.8, 5.8, 5.8], "900 K": [5.5, 5.5, 5.5, 5.5]}, "highest_power_factor_over_relaxation_time_1e10_W_per_m_K2_s": {"300 K": 14, "600 K": 26, "900 K": 33}, "doping_at_that_power_factor_per_cm3": {"300 K": 7e+20, "600 K": 1e+21, "900 K": 1e+21}, "seebeck_coefficient_at_that_power_factor_microvolt_per_K": {"300 K": -172, "600 K": -222, "900 K": -264}, "gap_of_these_bands_eV": 2.72}, "ground_state": {"method": "r²SCAN", "program": "dft", "energy_above_hull_meV_per_atom": 186, "magnetic_order": "none"}, "notes_on_the_results": {"notes": ["The bands have a gap of 2.72 eV, against a gap of 2.75 eV without spin–orbit coupling.", "Within 0.3 eV of their bottom, the conduction bands have minima at a point near k = (0.1, 0.35, −0.27) (4 valleys) and at the zone-boundary point k = (0, 0.5, 0.5) (one valley, 0.06 eV higher). Here k is in the reciprocal axes of the conventional cell. Valleys with a barrier of under 15 meV between them count as one. Where two bands cross, the interpolation can make the crossing look like a valley.", "The sums count the calculated bands' states within 1.2 eV of the band edges, with BoltzTraP2's limit on the Fermi function's argument (fd._FD_XMAX) set to 60. For the second set, our script finds the mean squared velocity at each energy in bins of 0.005 meV, on up to eight randomly shifted k-meshes.", "BoltzTraP2 interpolated the bands from 989 k-points that symmetry leaves distinct, and misses further points near the edges by about 1 meV. The crystal's lattice planes lie up to 9.2 Å apart, so each k-point near a band edge was put on a line of 12 across the zone, at right angles to those planes. As a check, the sums were repeated with lines of half as many, and with a Fourier series that is smoother from one line to the next, each time with other random shifts. That changes the given tables of Seebeck coefficients and conductivities by 4% or less, with a coefficient's size taken as at least 86 μV/K and at most 500.", "The highest power factor is sought among the dopings of 10¹⁷ to 10²¹ per cm³ that give the coefficient the carriers' own sign, and leave the Fermi level within 0.5 eV of the gap. At 600 and 900 K it is still rising at one of those limits."]}, "run_times": {"this_property": ["r²SCAN+SOC single point with band energies, 4 runs (16 atoms, 48 k-points): from 14 s (bands at 37 k-points) to 34 s (bands at 149 k-points) on 16 vCPUs (AMD EPYC), summing to 99 s.", "r²SCAN+SOC single point with band energies, 3 runs (16 atoms, 48 k-points): from 42 s (bands at 213 k-points) to 56 s (bands at 212 k-points) on 16 vCPUs (Intel Xeon), summing to 2.6 min.", "BoltzTraP2, band interpolation and Boltzmann transport, 3 runs (16 atoms, 12 bands): from 33 s (545 irreducible k-points) to 43 s (989 irreducible k-points) on 4 vCPUs (Intel Xeon), summing to 1.8 min.", "BoltzTraP2, band interpolation and search for valleys (16 atoms, 12 bands, 357 irreducible k-points): 5 s on 4 vCPUs (AMD EPYC).", "Together these used 75 vCPU-minutes."]}}